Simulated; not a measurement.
{"formula": "PrTbH2I4", "space_group": "P-6m2", "property": "relaxed structure and formation energy", "method": {"name": "r²SCAN+rVV10", "program": "our DFT code", "known_error": "On layered crystals in our tests, it missed measured formation enthalpies by 0.08 eV per atom and volumes by 1.9% on average. Its competing phases and elements may have used any of our builds. Put on one zero, their energies agreed within 0.13 meV per atom in nine of ten, but about one magnetic run in fifty ended in another state."}, "notes": ["A learned potential took the relaxation's first steps, and DFT finished it. No distortion of lower symmetry was looked for, except any that an order of spins or orbitals brings, so the crystal may be unstable against one.", "The values with spin–orbit coupling rest on a further run, with no atom moved. All the others leave it out. In our tests on six compounds, our DFT code and VASP differed by 0.01 eV per atom on average in the coupling's effect on the formation energy.", "The hull is built from a list of measured and predicted phases of these elements, in the same method. Most of those were relaxed by a learned potential and then loosely by DFT, which in a few left the potential's cell as it was.", "The formation energy leaves out zero-point energy, which matters with so much hydrogen.", "A label such as H1 counts that element's sites, in the structure's order.", "Our list of phases has no other structure of this formula, so none was compared.", "Pr and Tb are calculated as trivalent, with their 4f electrons held in the core, so those moments and levels are left out. Their PAW files are pslibrary's, regenerated with an added f projector that was set by agreement with VASP.", "Holding 4f in the core leaves false steps in formation energy from one lanthanide to the next. The energy above the hull mostly cancels these steps. A frozen 4f shell overstates the lanthanides' contraction. In our r²SCAN tests against measured cells, insulators' volumes were typically 2% too large with Pr or Nd and 1 to 2% too small with Dy to Tm, against 0.5% too large with Y, La or Lu.", "The gap in r²SCAN+rVV10 is usually too narrow, but the 4f levels that are left out, above all Pr's and Tb's, can really lie inside a wide gap, and make the real one narrower still.", "With spin–orbit coupling a gap in r²SCAN+rVV10 is usually too narrow, so it needn't be nearer the real one than the gap without.", "Its values with spin–orbit coupling are our DFT code's without it, plus the changes that VASP finds in r²SCAN, since our DFT code can't add it with our PAW files that hold 4f electrons in the core."], "structure": {"cell": {"a": 4.069, "c": 15.507}, "sites": [["Pr", "1a", 0, 0, 0], ["Tb", "1b", 0, 0, 0.5], ["H", "1c", "1/3", "2/3", 0], ["H", "1f", "2/3", "1/3", 0.5], ["I", "2h", "1/3", "2/3", 0.3655], ["I", "2i", "2/3", "1/3", 0.1421]], "relaxed_in": "r²SCAN+rVV10", "before_relaxation": {"source": "a calculated one from the Open Quantum Materials Database", "space_group": "P-6m2", "cell": {"a": 4.088, "c": 16.669}, "sites": [["Pr", "1a", 0, 0, 0], ["Tb", "1b", 0, 0, 0.5], ["H", "1c", "1/3", "2/3", 0], ["H", "1f", "2/3", "1/3", 0.5], ["I", "2h", "1/3", "2/3", 0.3743], ["I", "2i", "2/3", "1/3", 0.1323]]}}, "values": {"formation_energy_eV_per_atom": -1.422, "energy_above_hull_meV_per_atom": 7, "band_gap_eV": 3.08, "gap_is_direct": false, "least_direct_gap_eV": 3.28, "density_g_per_cm3": 6.04, "volume_Å3_per_atom": 27.8, "magnetic_order_without_4f_moments": "none", "formation_energy_with_spin_orbit_eV_per_atom": -1.405, "band_gap_with_spin_orbit_eV": 2.94, "least_direct_gap_with_spin_orbit_eV": 3.17, "dimensions_of_bonding": 2, "is_polar": false, "nearest_neighbours_Å": {"Pr–H": 2.35, "Tb–H": 2.35, "Tb–I": 3.14, "Pr–I": 3.22}, "neighbours": {"Pr": "3 H at 2.35 Å and 6 I at 3.22 Å [PrH₃I₆ tricapped trigonal prism]", "Tb": "3 H at 2.35 Å and 6 I at 3.14 Å", "H1": "3 Pr at 2.35 Å", "H2": "3 Tb at 2.35 Å", "I1": "3 Tb at 3.14 Å", "I2": "3 Pr at 3.22 Å"}, "lowest_mixture_of_other_formulas": [{"formula": "PrHI2", "space_group": "R3m", "share_of_atoms": 0.5, "formation_energy_eV_per_atom": -1.444, "structure_is_from": "OQMD"}, {"formula": "TbHI2", "space_group": "R3m", "share_of_atoms": 0.5, "formation_energy_eV_per_atom": -1.415, "structure_is_from": "OQMD"}], "energy_above_that_mixture_meV_per_atom": 7}, "notes_on_the_results": {"notes": ["Through its 3 H and 6 I, Pr shares faces with 6 Pr. Through its 3 H and 6 I, Tb shares faces with 6 Tb.", "The strongest bonds, judged by their lengths, form layers, and the shortest contact between those is I–I at 4.19 Å.", "The formation energy is relative to double hcp Pr, hcp Tb (taken without spin, though weak 5d moments would lower that metal by about 20 meV per atom in r²SCAN with 4f frozen), H₂ molecules and solid I₂.", "No moments survive from a start with parallel spins.", "The band gap is indirect, from a point near k = (0.03, 0, 0) to a point near k = (0.14, 0.11, 0). The least direct gap lies at a point near k = (0.1, 0, 0). Here k is in the reciprocal axes of the conventional cell.", "In VASP's r²SCAN, the gap with spin–orbit coupling is 2.97 eV, against 3.11 eV without it. Its band edges weren't searched for again with spin–orbit coupling, so its gap with that may be too wide."]}, "run_times": {"relaxation_and_ground_state": ["The learned potential PET-OMat, first guess at the structure, which DFT may not use (8 atoms): 10 s on 4 vCPUs (AMD EPYC).", "Our DFT code, r²SCAN+rVV10 single point (8 atoms, 72 k-points, spin-polarised): 46 s on 4 vCPUs (Intel Xeon).", "Our DFT code, r²SCAN+rVV10 relaxation, 2 runs (8 atoms, 72 k-points): 18 s (2 steps) and 38 s (6 steps) on 4 vCPUs (Intel Xeon).", "Our DFT code, r²SCAN+rVV10 relaxation (8 atoms, 243 k-points, 4 steps): 17 s on 16 vCPUs (Intel Xeon).", "Our DFT code, r²SCAN+rVV10 single point with band energies, 3 runs (8 atoms, 72 k-points): from 15 s (bands at 14 k-points) to 25 s (bands at 23 k-points) on 4 vCPUs (Intel Xeon), summing to 64 s."]}}